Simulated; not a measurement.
{"formula": "La2Rh2Sn", "space_group": "Immm", "property": "optical response and colour of a metal", "method": {"name": "r²SCAN", "program": "dft", "known_error": "In our tests on 21 metals, its reflectance near 633 nm missed the measured one by 4 percentage points in the median, but by 19 to 28 in copper, TiN and AuAl₂, and in an earlier test by 38 in VN."}, "notes": ["The spectrum is that of independent particles, without local fields or spin–orbit coupling. The free electrons' damping isn't calculated, but taken as 0.1 eV. The transitions between bands are smeared by 0.1 eV, and their lifetimes, which would smooth peaks and dips, are left out.", "A reflectance is a flat surface's at normal incidence, and the colour is that of its mirror reflection in daylight. They and ε are means over polarisations. The film is free-standing and has that mean ε, and the sunlight is AM1.5G. The sphere is far smaller than the wavelength, and a value for a range is a mean over photon energy. The dip is the lowest clear local minimum from 390 to 750 nm, and its place is only rough.", "r²SCAN misplaces the f levels of La, so the transitions from or to them are unreliable.", "The lowest plasmon is taken as the first energy at which ε₁ rises through zero with an ε₂ under 2, or under 5 if that zero is sharp. The strongest peak of energy loss can lie far higher. Over 8 eV ε₁ often grazes zero, so the plasmon can be many eV wide, and another zero could have counted. Its energy hasn't been tested against measurement."], "caution": "The crystal's structure or ground state is in some doubt; see the notes after the results.", "structure": {"cell": {"a": 4.54, "b": 5.965, "c": 8.665}, "sites": [["La", "4i", 0, 0, 0.2946], ["Rh", "4g", 0, 0.2661, 0], ["Sn", "2b", 0, 0.5, 0.5]], "relaxed_in": "r²SCAN", "starting_structure": "a calculated one from the Alexandria database"}, "values": {"unscreened_plasma_energy_of_free_electrons_eV": 3.83, "least_unscreened_plasma_energy_over_polarisations_eV": 2.98, "polarisation_of_plasmon_and_onset": "along a", "lowest_plasmon_eV": 11.74, "interband_onset_eV": null, "reflectance_percent": {"450 nm": 47, "550 nm": 48, "633 nm": 51, "650 nm": 50}, "permittivity_at_633_nm": {"ε1": 4.7, "ε2": 19}, "dip_in_reflectance": {"wavelength_nm": 470, "reflectance_percent": 47}, "interband_ε2": {"0.5 eV": 56, "0.75 eV": 32, "1 eV": 24, "1.25 eV": 22, "1.5 eV": 18, "2 eV": 18, "3 eV": 18, "5 eV": 8.4}, "colour_CIELAB": {"L*": 75, "a*": 2, "b*": 1, "C*": 2}, "sunlight_absorbed_by_an_opaque_piece_percent": 46, "daylight_through_a_10_nm_film_percent": 25, "width_of_hyperbolic_range_eV": 0.0, "absorption_of_a_small_sphere_in_water_um2_per_um3": {"400 to 700 nm": 14, "700 to 1350 nm": 6.2}, "mean_interband_ε2_from_800_to_2500_nm": 28}, "ground_state": {"method": "r²SCAN", "program": "dft", "energy_above_hull_meV_per_atom": 36, "magnetic_order": "none"}, "notes_on_the_results": {"notes": ["The free electrons' plasma energy is 3.83 eV (4.8 along a, 3.4 along b and 3.0 along c). The plasmon is given for light polarised along a, where the crystal conducts best. That polarisation's ε₁ first rises through zero at 2.14 eV, but with an ε₂ of 11 that is too damped to count as a plasmon. The lowest zero that is sharp, or has little loss, is the plasmon at 11.74 eV.", "For light polarised along a, the ε₂ of the transitions between bands is already over 1 at 0.3 eV, the lowest energy that is looked at, so no onset is given. A clear window, in which it stays under 1 just above the plasmon, is looked for only where the plasmon lies under 5 eV.", "At 633 nm, by axis, ε is −3.0 + 14i along a, 9.9 + 21i along b and 7.2 + 21i along c. Depending on the polarisation, it reflects 53% along a, 50% along b and 50% along c, a contrast of 3 points.", "The absorption of a small sphere of it in water has no strong, clear peak between 0.5 and 5 eV, but rises to 64 μm² per μm³ by 5 eV. The sphere's plasmon needs ε₁ near −3.5 and a small ε₂.", "From 0.82 eV to 2.14 eV, ε₁ is negative for one polarisation and positive for another, and that is the widest of several such stretches. But to count as hyperbolic it has to be larger in size than ε₂ in both, and no such range is 0.05 eV wide. Within that stretch it comes nearest at 1.47 eV, where ε is −5.9 + 16i along a, 2.4 + 18i along b and 7.7 + 21i along c.", "The remaining notes are on the crystal's structure and ground state.", "Another structure of this formula, one from Alexandria in space group C2/c, lies 30 meV per atom below the crystal."]}, "run_times": {"this_property": ["r²SCAN single point with independent-particle optics (5 atoms, 576 k-points, 288-point k-mesh for the optics, 104 bands, k·p interpolation between the k-points): 43 s on 4 vCPUs (AMD EPYC)."]}}